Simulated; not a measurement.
{"formula": "CH6Cl3HgN", "space_group": "P3_2", "property": "Bader charges", "method": {"name": "r²SCAN+rVV10, with Bader's analysis of the density", "program": "our DFT code", "known_error": "In our tests on over 100 crystals, our DFT code's and VASP's mean charges of an element differed by 0.01 e in the median, and by about 0.3 e at most, in perchlorates, where our DFT code's match a calculation with all the electrons."}, "notes": ["Sites are numbered by element in the order of the structure's list, and are given only where an element's atoms differ by 0.05 e or more.", "A Bader charge is not an oxidation state: in a salt it's usually smaller, and in an alloy it also counts how the atoms share the space.", "Our own script averages the atoms' charges, and gives any maximum of the density on a bond between two like atoms of a non-metal or metalloid to those atoms.", "The values leave out spin–orbit coupling.", "The remaining notes are on the crystal's structure and ground state.", "The gap in r²SCAN+rVV10 is typically 20 to 30% too narrow, by our tests."], "values": {"mean_charges_e": {"N": -1.12, "H": 0.28, "Hg": 0.9, "C": 0.26, "Cl": -0.57}, "charges_of_unlike_sites_e": {"H1": 0.48, "H2": 0.08, "H3": 0.48, "H4": 0.08, "H5": 0.08, "H6": 0.47, "Cl1": -0.65, "Cl2": -0.53, "Cl3": -0.54}, "mean_basin_volumes_Å3": {"N": 12.5, "H": 4.8, "Hg": 21.9, "C": 10.1, "Cl": 30.9}}, "structure": {"cell": {"a": 7.714, "c": 9.664}, "sites": [["N", "3a", 0.0167, 0.4004, 0], ["H", "3a", 0.0408, 0.5336, 0.0423], ["H", "3a", 0.1248, 0.3053, 0.1656], ["H", "3a", 0.1354, 0.4292, 0.9375], ["H", "3a", 0.1622, 0.0522, 0.3903], ["H", "3a", 0.3651, 0.1334, 0.5094], ["H", "3a", 0.4549, 0.1056, 0.2693], ["Hg", "3a", 0.3353, 0.0111, 0.9039], ["C", "3a", 0.2641, 0.0135, 0.4409], ["Cl", "3a", 0.0331, 0.8057, 0.1007], ["Cl", "3a", 0.2417, 0.7355, 0.753], ["Cl", "3a", 0.5324, 0.2813, 0.059]], "relaxed_in": "r²SCAN+rVV10", "starting_structure": "a calculated one from the Open Quantum Materials Database"}, "ground_state": {"method": "r²SCAN+rVV10", "program": "our DFT code", "energy_above_hull_meV_per_atom": 37, "magnetic_order": "none"}, "run_times": {"this_property": ["Our DFT code, r²SCAN+rVV10 single point with Bader charges (36 atoms, 81 k-points): 11 s on 16 vCPUs (AMD EPYC)."]}}